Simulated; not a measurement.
{"formula": "Nb2V3B6", "space_group": "Cmmm", "property": "plasma frequency and Fermi velocity", "method": {"name": "r²SCAN", "program": "The DFT code and BoltzTraP2 26.3.1", "known_error": "In our tests on 28 metals, its plasma frequencies missed the measured ones by 13% in the median and were mostly too high, most of all in the magnets Fe and FeSn, at 1.7 and 2.6 times the measured."}, "notes": ["BoltzTraP2 interpolated the bands from 429 irreducible k-points. The sums over the Fermi surface are at 300 K, without spin–orbit coupling. The plasma frequency is Drude's, unscreened. All electrons are taken to have one mean free path λ, which isn't calculated. Correlations that make electrons heavier are left out."], "structure": {"cell": {"a": 3.044, "b": 22.018, "c": 3.147}, "sites": [["Nb", "4i", 0, 0.3096, 0], ["V", "2c", 0.5, 0, 0.5], ["V", "4j", 0, 0.1104, 0.5], ["B", "4i", 0, 0.0392, 0], ["B", "4i", 0, 0.4194, 0], ["B", "4j", 0, 0.2275, 0.5]], "relaxed_in": "r²SCAN", "starting_structure": "a calculated one from the Open Quantum Materials Database"}, "values": {"plasma_frequency_eV": 4.21, "rms_fermi_velocity_1e5_m_per_s": 4.33, "resistivity_times_mean_free_path_1e-16_ohm_m2": 12.7, "lowest_plasma_frequency_eV": 3.67, "highest_plasma_frequency_eV": 4.57, "resistivity_times_mean_free_path_along_best_axis_1e-16_ohm_m2": 10.4, "resistivity_times_mean_free_path_along_worst_axis_1e-16_ohm_m2": 16.2}, "ground_state": {"method": "r²SCAN", "program": "dft", "energy_above_hull_meV_per_atom": 61, "magnetic_order": "none"}, "notes_on_the_results": {"notes": ["The plasma frequency is 4.57 eV along a, 4.33 along b and 3.67 along c, with a root mean square of 4.21. On their own k-mesh, these sums have 0.35 states per eV and atom at the Fermi level.", "The resistivity times λ is 10.4 × 10⁻¹⁶ Ω m² along a, 12.9 along b and 16.2 along c, with a harmonic mean of 12.7."]}, "run_times": {"this_property": ["r²SCAN single point with band energies, 3 runs (11 atoms, 585 k-points): from 8 s (bands at 144 k-points) to 9 s (bands at 320 k-points) on 16 vCPUs (AMD EPYC), summing to 25 s.", "BoltzTraP2, band interpolation and Boltzmann transport, 2 runs (11 atoms, 6 bands): 3 s (144 irreducible k-points) and 4 s (429 irreducible k-points) on 4 vCPUs (AMD EPYC).", "Together these used 7.1 vCPU-minutes."]}}